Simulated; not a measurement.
{"formula": "MnAuAl2", "space_group": "P4/mmm", "property": "relaxed structure and formation energy", "method": {"name": "r²SCAN", "program": "our DFT code", "known_error": "On magnetic metals in our tests, it missed measured formation enthalpies by 0.08 eV per atom and volumes by 2% on average. Its competing phases and elements may have used any of our builds. Put on one zero, their energies agreed within 0.13 meV per atom in nine of ten, but about one magnetic run in fifty ended in another state."}, "notes": ["A learned potential took the relaxation's first steps, and DFT finished it. No distortion of lower symmetry was looked for, except any that an order of spins or orbitals brings, so the crystal may be unstable against one.", "The values with spin–orbit coupling rest on a further run, with no atom moved and the spins started along c. All the others leave it out. In our tests on six compounds, our DFT code and VASP differed by 0.01 eV per atom on average in the coupling's effect on the formation energy.", "The hull is built from a list of measured and predicted phases of these elements, in the same method. Most of those were relaxed by a learned potential and then loosely by DFT, which in a few left the potential's cell as it was.", "In our tests the cohesive energies of 22 transition metals missed by 0.4 eV per atom on average, and a compound carries its elements' errors in proportion.", "The states at the Fermi level are averaged over about 0.1 eV.", "The formation energy is relative to antiferromagnetic δ-Mn (lower in r²SCAN than its usual form), fcc Au and fcc Al.", "Our list of phases has no other structure of this formula, so none was compared.", "r²SCAN can give a metal moments that are too large, or that the real one lacks, and can choose the wrong order."], "structure": {"cell": {"a": 4.01, "c": 3.718}, "sites": [["Mn", "1a", 0, 0, 0], ["Au", "1c", 0.5, 0.5, 0], ["Al", "2e", 0, 0.5, 0.5]], "relaxed_in": "r²SCAN", "before_relaxation": {"source": "a calculated one from the Alexandria database", "space_group": "P4/mmm", "cell": {"a": 4.038, "c": 3.669}, "sites": [["Mn", "1a", 0, 0, 0], ["Au", "1c", 0.5, 0.5, 0], ["Al", "2e", 0, 0.5, 0.5]]}}, "values": {"formation_energy_eV_per_atom": -0.35, "energy_above_hull_meV_per_atom": 68, "cohesive_energy_eV_per_atom": 3.81, "band_gap_eV": 0.0, "states_at_fermi_level_per_eV_per_atom": 0.34, "unenhanced_sommerfeld_coefficient_mJ_per_K2_per_mol_of_atoms": 0.81, "density_g_per_cm3": 8.5, "volume_Å3_per_atom": 14.95, "magnetic_order": "ferromagnetic", "kind_of_order_is_decided_in_this_method": true, "net_moment_μB_per_formula_unit": 3.15, "formation_energy_with_spin_orbit_eV_per_atom": -0.371, "band_gap_with_spin_orbit_eV": 0.0, "states_at_fermi_level_with_spin_orbit_per_eV_per_atom": 0.35, "dimensions_of_bonding": 3, "is_polar": false, "nearest_neighbours_Å": {"Au–Al": 2.73, "Mn–Al": 2.73}, "neighbours": {"Mn": "8 Al at 2.73 Å and 4 Au at 2.84 Å [cuboctahedron]", "Au": "8 Al at 2.73 Å and 4 Mn at 2.84 Å [cuboctahedron]", "Al": "4 Mn at 2.73 Å, 4 Au at 2.73 Å and 4 Al at 2.84 Å [cuboctahedron]"}, "shortest_distances_of_other_pairs_Å": {"Mn–Mn": 3.72, "Au–Au": 3.72}, "lowest_mixture_of_other_formulas": [{"formula": "AuAl2", "space_group": "Fm-3m", "share_of_atoms": 0.562, "formation_energy_eV_per_atom": -0.483, "structure_is_from": "the Materials Project"}, {"formula": "MnAl", "space_group": "P4/mmm", "share_of_atoms": 0.25, "formation_energy_eV_per_atom": -0.324, "structure_is_from": "the Materials Project"}, {"formula": "Mn2Au", "space_group": "I4/mmm", "share_of_atoms": 0.188, "formation_energy_eV_per_atom": -0.344, "structure_is_from": "the Materials Project"}], "energy_above_that_mixture_meV_per_atom": 68}, "run_times": {"relaxation_and_ground_state": ["The learned potential PET-OMat, first guess at the structure, which DFT may not use (4 atoms): 12 s on 4 vCPUs (AMD EPYC).", "Our DFT code, r²SCAN single point, 11 runs (spin-polarised): from 6 s (4 atoms, 600 k-points, light settings) to 15 s (8 atoms, 9×9×9 k-mesh) on 4 vCPUs (AMD EPYC), summing to 1.7 min.", "Our DFT code, r²SCAN single point, 3 runs (spin-polarised): from 10 s (16 atoms, 160 k-points, light settings) to 46 s (16 atoms, 864 k-points) on 16 vCPUs (AMD EPYC), summing to 69 s.", "Our DFT code, r²SCAN relaxation (4 atoms, 640 k-points, spin-polarised, 5 steps): 18 s on 4 vCPUs (AMD EPYC).", "Our DFT code, r²SCAN relaxation, 8 runs (spin-polarised): from 9 s (8 atoms, 7×7×7 k-mesh, 5 steps) to 20 s (16 atoms, 160 k-points, 5 steps) on 16 vCPUs (AMD EPYC), summing to 1.8 min.", "Our DFT code, r²SCAN single point with band energies (4 atoms, 3,456 k-points, bands at 326 k-points, spin-polarised): 11 s on 16 vCPUs (AMD EPYC).", "Our DFT code, r²SCAN single point with density of states (4 atoms, 2,304 k-points, spin-polarised): 23 s on 4 vCPUs (AMD EPYC).", "Our DFT code, r²SCAN+SOC single point with density of states (4 atoms, 2,304 k-points): 14 s on 16 vCPUs (AMD EPYC).", "Together these used 65 vCPU-minutes."]}}